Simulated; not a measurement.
{"formula": "MgSiAsP", "space_group": "Cc", "property": "quasiparticle band gap", "method": {"name": "G₀W₀ from r²SCAN, without phonons or spin–orbit coupling, but for the values that name the coupling", "program": "dft", "known_error": "In our tests on 44 semiconductors without heavy atoms, none an oxide, G₀W₀ from r²SCAN missed the measured band gap by 0.15 eV on average, and was more often too wide."}, "notes": ["Those differ slightly, which adds to the error of any difference between the runs, and can by itself fail a check.", "For the gap with spin–orbit coupling, each band edge is moved as the coupling moves it in r²SCAN.", "The DFT code gives the quasiparticle levels, and our own scripts extrapolate them in plane waves and k-points and interpolate them onto a denser mesh of k-points."], "values": {"band_gap_eV": 2.22, "gap_type": "direct", "valence_top_at": "Γ", "conduction_bottom_at": "Γ", "least_direct_gap_eV": 2.22, "numerical_error_eV": 0.08, "quasiparticle_weight_at_valence_top": 0.77, "quasiparticle_weight_at_conduction_bottom": 0.79, "gap_between_the_same_states_in_r²SCAN_eV": 1.53, "gap_between_the_same_states_with_bare_exchange_eV": 6.7, "band_gap_with_spin_orbit_eV": 2.2, "least_direct_gap_with_spin_orbit_eV": 2.2}, "structure": {"cell": {"a": 8.232, "b": 8.232, "c": 6.594, "beta": 127.78}, "sites": [["Mg", "4a", 0, 0.1317, 0], ["Si", "4a", 0.0118, 0.3802, 0.4996], ["As", "4a", 0.1519, 0.1429, 0.7494], ["P", "4a", 0.1127, 0.3969, 0.2502]], "relaxed_in": "r²SCAN", "starting_structure": "a calculated one from the Open Quantum Materials Database"}, "ground_state": {"method": "r²SCAN", "program": "dft", "energy_above_hull_meV_per_atom": 2, "band_gap_eV": 1.53, "magnetic_order": "none"}, "notes_on_the_results": {"notes": ["On 32 k-points, with the screening and the empty bands cut off at 100 eV, G₀W₀'s gap is an unconverged 1.93 eV. Extrapolating the mesh, from 16 and 32 points, changes that by +0.07 eV. Extrapolating the basis, by runs with harder PAW files and cutoffs of up to 260 eV on a coarser mesh, and by a remainder that is fitted to higher cutoffs in small cells, changes it by +0.21 eV. The numerical error is about ±0.08 eV, mostly from the k-mesh.", "Spin–orbit coupling changes r²SCAN's gap by under 0.02 eV."]}, "run_times": {"this_property": ["G₀W₀@r²SCAN quasiparticle energies with their ground state, 3 runs (8 atoms, 435 bands, 100 eV screening cutoff): from 9 s (4 k-points) to 68 s (32 k-points) on 4 vCPUs, summing to 1.7 min.", "G₀W₀@r²SCAN quasiparticle energies with their ground state, 3 runs (8 atoms, 4 k-points): from 51 s (465 bands, 105 eV screening cutoff) to 19 min (1,715 bands, 260 eV screening cutoff) on 4 vCPUs, summing to 23 min.", "r²SCAN single point with band energies (8 atoms, 60 k-points, bands at 12 k-points): 9 s on 4 vCPUs (AMD EPYC).", "r²SCAN+SOC single point with band energies (8 atoms, 60 k-points, with a search for the band edges over many further k-points): 11 s on 16 vCPUs (AMD EPYC).", "Together these used 1.7 vCPU-hours."]}}